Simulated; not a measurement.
{"step": "AlH(CH3)2* + RuCl4* → AlH(CH3)2Cl* + RuCl3*", "face": "RuAl(110)", "about": "Part of a network of reactions for the thermal atomic layer deposition of RuAl on itself. The slab was cut from the crystal at rev-vdW-DF2's lattice (a = 2.993 Å), and is 6.3 Å thick, with its lowest 50% of atoms held and Al and Ru outermost. In rev-vdW-DF2 its surface energy is 42% above that of the lowest face that was tried, (100), at chemical potentials midway between those of the film's equilibria with its two neighbouring solids. In rev-vdW-DF2's tests of this slab with Cl, CO and an adatom, a finer k-mesh than the energies' moved an energy of adsorption by up to 0.007 eV (0.4%), a wider cell (where the site was the same) by 0.01 eV (0.6%), and more held layers by 0.05 eV (2.7%), where the percentages are of those energies' mean size. The clean slab has no moment in rev-vdW-DF2, but r²SCAN+rVV10 has a magnetic state that is 1 meV an atom lower, which isn't used.", "method": "Plane-wave PAW DFT in our DFT code. rev-vdW-DF2 made the structures and vibrations, from starts that learned potentials proposed, and r²SCAN+rVV10, optB88-vdW and RPBE are single points on those structures. optB88-vdW is close kin to rev-vdW-DF2, so their agreement shows little, and RPBE has no dispersion, so it binds large fragments too weakly. A star marks what is adsorbed. Each fragment is alone in its cell on a clean face, where a film that grows is crowded and rough. Energies are electronic, with no zero-point energy unless they say so. The slab is Al32Ru32, with its lowest 32 atoms held, in a cell of 1.01 nm² by 25 Å, with a dipole correction. Its k-mesh is 2×2 shifted for structures and 3×3 for energies, which are extrapolated from a Gaussian smearing of 0.2 eV. Each energy had a search for lower electronic states. rev-vdW-DF2's also tested for a magnet, and the other methods have spin only where it found one. Wavenumbers are with the slab held still, so by the reduced mass the stretch of a bond to one of its atoms is too low, by up to about half where that atom is much the lighter. Reactants and products are each at their lowest found, and apart, from runs that aren't among those timed here. For a metal complex that any cycle doses, a whole silane, H2, O2, O3 and N2O, that is only among the forms in which it lands from the gas. Atoms count as bonded within 1.22 times the sum of their covalent radii plus 0.1 Å, and hollows of different stacking aren't told apart.", "search": "The learned potential PET-MAD began 36 scans and 80 guesses with the bonds half made, and refined the lowest, which it also tried at 24 other places. Another learned potential climbed from 32 copies of the lowest tops. DFT tried 3 of the lowest paths, and a lower one may exist. Moves between sites and conformers are taken to be faster than the step. One calculator jumped between all these structures, which is the likely cause of any warning on its trajectory's energy.", "known_errors": ["Against 15 barriers of small molecules on Ru, Rh, Ir and NiAl, derived from measurements (three are those of functionals that match molecular beams, one of them RPBE), the mean absolute error was 0.41 eV (46% of the mean size) in rev-vdW-DF2, 0.50 (55%) in r²SCAN+rVV10, 0.35 (39%) in optB88-vdW and 0.16 (18%) in RPBE. On average rev-vdW-DF2 put the 7 from the gas 0.56 eV (77%) too low, the 5 splittings on the surface 0.29 eV (31%) too low and the 3 recombinations 0.28 eV (22%) too high. In rev-vdW-DF2, 29 differences between them of over 0.2 eV (0.87 on average) were 58% off, and 86% had the right sign. So rev-vdW-DF2 missed our pass mark (0.2 eV and 25%, with differences under 50% off and 85% right in sign). RPBE met it. Trends between faces are barely tested. No measured case had a halogen, a precursor or a large ligand, or was on Mo or a silicide.", "In all 26 whole reactions that were checked against tabulated enthalpies (of metal halides, carbonyls and RuO₄), all four methods put the way from the gaseous precursor to the film too far uphill, by a mean 1.6 to 1.9 eV a molecule (47% to 57% of the mean size). Their spread doesn't show this error, and how it's shared among the steps is unknown.", "A random 162 steps were searched again on PET-MAD alone, about three times as hard and from another seed. In rev-vdW-DF2 its top was over 0.1 eV lower (about 14% of a typical barrier) in 24, and that much higher in 11. Only 10 of the lower ones were converged saddles that lead to the products, and those were at most 0.5 eV lower.", "As a test of the program alone, VASP made r²SCAN+rVV10 single points on the same structures for 1099 steps of smaller fragments without spin. Its barriers differed from our DFT code's by a mean 0.004 eV (0.6% of their mean size), and by at most 0.03."], "outcome": "The top is a saddle that was converged on DFT's forces, with a negative curvature along its mode. DFT relaxations from its two sides gave the structures before and after it. Those could stop at 0.05 eV/Å, so either may be a shelf and no true minimum.", "top_above_the_reactants_eV": {"rev-vdW-DF2": 0.87, "r²SCAN+rVV10": 0.92, "optB88-vdW": 0.87, "RPBE": 1.3, "range": "0.43 eV, 43% of their mean size (0.05 eV without RPBE)"}, "reaction_energy_eV": {"rev-vdW-DF2": 0.82, "r²SCAN+rVV10": 0.82, "optB88-vdW": 0.87, "RPBE": 1.02, "range": "0.20 eV, 23% of their mean size (0.05 eV without RPBE)", "signs": "agree"}, "rates": {"about": "By transition-state theory, at kT/h over the highest in free energy of the top and the two sides, with no tunnelling, diffusion or count of equivalent paths. Where two fragments meet, a constant is per site, and is to be multiplied by both coverages. The adsorbate's atoms vibrate harmonically on a rigid slab, with imaginary modes and those under 50 cm⁻¹ raised to that, which understates the entropy of what is loosely bound.", "°C": [200, 300, 400], "forward": {"rev-vdW-DF2_zero_point_change_to_the_top_eV": 0.0, "rev-vdW-DF2_prefactor_over_the_top_at_300_°C_per_s": "6.0e+12", "log10_rate_constant_per_s": {"rev-vdW-DF2": [3.5, 5.2, 6.3], "r²SCAN+rVV10": [3.0, 4.7, 5.9], "optB88-vdW": [3.6, 5.2, 6.3], "RPBE": [-1.0, 1.4, 3.1], "range": [4.6, 3.8, 3.2], "range_without_RPBE": [0.6, 0.5, 0.4]}}, "backward": {"rev-vdW-DF2_zero_point_change_to_the_top_eV": 0.03, "rev-vdW-DF2_prefactor_over_the_top_at_300_°C_per_s": "2.8e+12", "log10_rate_constant_per_s": {"rev-vdW-DF2": [11.6, 11.8, 11.9], "r²SCAN+rVV10": [11.0, 11.3, 11.4], "optB88-vdW": [12.2, 12.2, 12.3], "RPBE": [9.2, 9.8, 10.2], "range": [3.0, 2.4, 2.1], "range_without_RPBE": [1.2, 0.9, 0.9]}}}, "in_rev-vdW-DF2": {"apart": {"AlH(CH3)2*": "Al to 1 Al and 2 Ru; C to 1 Ru; H to 1 Ru", "RuCl4*": "Ru to 1 Al; Cl to 1 Ru (×4)", "AlH(CH3)2Cl*": "Al to 1 Al and 2 Ru; C to 1 Ru; Cl to 1 Al and 2 Ru; H to 1 Al and 2 Ru", "RuCl3*": "Ru to 2 Al and 2 Ru; Cl to 1 Ru; Cl to 2 Ru (×2)"}, "along_the_path": {"before": {"eV_against_the_top_on_the_structures_mesh": -0.92, "parting_Ru11–Cl12_Å": 2.37, "forming_Al1–Cl12_Å": 5.18, "bonded": "Al to 1 Al and 2 Ru; C to 1 Ru; H to 1 Ru; Ru to 1 Al and 2 Ru; Cl to 1 Ru (×4)"}, "top": {"eV_against_the_top_on_the_structures_mesh": 0.0, "parting_Ru11–Cl12_Å": 3.57, "forming_Al1–Cl12_Å": 3.0, "bonded": "Al to 1 Al and 2 Ru; C to 1 Ru; H to 1 Al and 1 Ru; Ru to 1 Al and 2 Ru; Cl to 2 Al and 1 Ru; Cl to 1 Ru (×2); Cl to 1 Al and 1 Ru"}, "after": {"eV_against_the_top_on_the_structures_mesh": -0.23, "parting_Ru11–Cl12_Å": 4.11, "forming_Al1–Cl12_Å": 2.31, "bonded": "Al to 1 Al and 2 Ru; C to 1 Ru; H to 1 Al and 1 Ru; Ru to 1 Al and 2 Ru; Cl to 1 Ru (×2); Cl to 1 Al and 1 Ru (×2)"}}, "at_the_top": {"bonds_to_the_slab_Å": {"Al1–Ru(s)": [2.49, 2.5], "Al1–Al(s)": [2.79], "C6–Ru(s)": [2.39], "H10–Ru(s)": [1.66], "H10–Al(s)": [1.99], "Ru11–Al(s)": [2.35], "Ru11–Ru(s)": [2.48, 2.85], "Cl12–Al(s)": [2.48, 2.66], "Cl12–Ru(s)": [2.83], "Cl13–Ru(s)": [2.47], "Cl14–Ru(s)": [2.38], "Cl15–Ru(s)": [2.6], "Cl15–Al(s)": [2.63]}, "own_bonds_Å": {"Al1–C2": 1.96, "Al1–C6": 2.08, "Ru11–Cl13": 2.56, "Ru11–Cl14": 2.31, "Ru11–Cl15": 2.35}, "bader_charge_e": -1.67, "bader_charges_e": {"Al1": 2.05, "C2": -0.72, "C6": -0.6, "Ru11": 0.07, "Cl12": -0.71, "Cl13": -0.5, "Cl14": -0.45, "Cl15": -0.56}, "work_function_eV": {"clean": 4.91, "with_it": 4.88}, "d_band_centre_of_the_bonded_atoms_when_clean_eV": -0.83, "largest_move_of_a_slab_atom_Å": 0.25, "wavenumbers_cm-1": "66i 23 60 63 74 83 93 98 118 131 134 137 163 175 185 192 192 198 213 220 264 287 303 328 442 485 543 634 638 674 687 725 1182 1192 1367 1392 1394 1408 1782 2870 2929 2979 2999 3019 3028", "structure_Å": "Al1 0.00 0.00 2.07; C2 -0.97 -0.02 3.76; H3 -0.98 -1.04 4.19; H4 -2.03 0.25 3.59; H5 -0.56 0.66 4.52; C6 1.86 0.86 2.47; H7 2.03 -0.10 3.01; H8 2.87 1.24 2.30; H9 1.39 1.57 3.17; H10 -1.64 -1.22 1.31; Ru11 4.68 -3.55 1.89; Cl12 1.21 -2.75 1.98; Cl13 7.20 -3.35 2.25; Cl14 4.42 -1.32 2.46; Cl15 5.16 -5.82 2.23; Al(s) -1.37 1.12 -0.09; Ru(s) -0.55 -1.39 0.07; Ru(s) 1.24 1.03 0.17; Al(s) -3.08 -1.36 -0.05; Al(s) 5.67 -3.80 -0.23; Ru(s) 4.71 -1.35 0.09; Ru(s) 3.00 -3.87 0.10; Al(s) 2.12 -1.34 -0.08; Al(s) 0.34 -3.87 -0.05; Ru(s) 8.18 -3.86 0.05; Al(s) 3.83 -6.32 0.02; Ru(s) 6.45 -6.29 0.02"}}, "run_times": ["a search for a fragment's poses with the learned potential PET-MAD (74 atoms): 689 s on 16 vCPUs (AMD EPYC).", "a search for a step's saddles with the learned potential PET-MAD (79 atoms): 3,053 s on 16 vCPUs (Intel Xeon).", "rev-vdW-DF2 search for a saddle and its ends in our DFT code, with the learned potential PET-MAD choosing the steps (79 atoms): 1,204 s on 16 vCPUs (AMD EPYC).", "rev-vdW-DF2 relaxation of a slab in our DFT code (64 atoms): 22 s on 16 vCPUs (AMD EPYC).", "rev-vdW-DF2 single point on a slab in our DFT code, with a search for lower electronic states, 3 runs (64 to 79 atoms): 15 to 615 s each on 16 vCPUs (AMD EPYC, Intel Xeon).", "r²SCAN+rVV10 single point on a slab in our DFT code, with a search for lower electronic states, 2 runs (64 to 79 atoms): 202 to 212 s each on 16 vCPUs (Intel Xeon).", "optB88-vdW single point on a slab in our DFT code, with a search for lower electronic states, 2 runs (64 to 79 atoms): 29 to 57 s each on 16 vCPUs (AMD EPYC, Intel Xeon).", "RPBE single point on a slab in our DFT code, with a search for lower electronic states, 2 runs (64 to 79 atoms): 24 to 27 s each on 16 vCPUs (AMD EPYC).", "searches for saddles and their ends with a learned potential, and not DFT (79 atoms): 34 s on one shared H100.", "rev-vdW-DF2 force constants of an adsorbate by finite differences in our DFT code, 3 runs (79 atoms): 307 to 1,141 s each on 16 vCPUs (AMD EPYC, Intel Xeon)."]}